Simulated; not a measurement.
{"formula": "Cs3RbAg2F9", "space_group": "P-3m1", "property": "a calculation that gave no result", "of": {"calculation": "a fit to the energies of spin orders", "settings": {"transition": "Néel"}}, "method": {"name": "a fit to the energies of spin orders, for the crystal as relaxed in r²SCAN", "program": "The DFT code for the ground state"}, "notes": ["The remaining notes are on the crystal's structure and ground state.", "r²SCAN can choose the wrong magnetic order, or give one to a crystal that really has none."], "caution": "Some of these results are doubtful; see the notes after them.", "structure": {"cell": {"a": 6.437, "c": 8.108}, "sites": [["Cs", "1a", 0, 0, 0], ["Cs", "2d", "1/3", "2/3", 0.3345], ["Rb", "1b", 0, 0, 0.5], ["Ag", "2d", "1/3", "2/3", 0.8575], ["F", "3e", 0.5, 0, 0], ["F", "6i", 0.1812, 0.8188, 0.7047]], "relaxed_in": "r²SCAN", "starting_structure": "a calculated one from the Alexandria database"}, "ground_state": {"method": "r²SCAN", "program": "dft", "energy_above_hull_meV_per_atom": 24, "magnetic_order": "antiferromagnetic"}, "notes_on_the_results": {"notes": ["Those differ slightly, which adds to the error of any difference between the runs, and can by itself fail a check.", "The calculation in r²SCAN gave no ordering temperature. The couplings were to be fitted to the energies of collinear orders. 12 runs were made, in cells of up to 30 atoms, of which 6 are left out, for moments that changed their sizes or directions. The k-meshes have 36 to 100 points. The order's distortion, which is averaged out of the structure, is left out of these runs too. It lowers the calculated order, so the model can understate that order's stability and its ordering temperature. That leaves too few to fix the couplings, so there are no values. Spins that turn over or change size with their order don't follow a Heisenberg model.", "The remaining notes are on the crystal's structure and ground state.", "In its magnetic order, a distortion strains the crystal by up to 2.0% and shifts atoms by up to 0.05 Å, which is averaged out in the structure that is given.", "Without a U, the gap in r²SCAN of a compound with moments on an open d shell can be several times too narrow."]}, "run_times": {"this_calculation": ["r²SCAN single point, 14 runs (30 atoms, spin-polarised): from 10 s to 51 s (both of those: 45 k-points) on 16 vCPUs, summing to 5.1 min.", "r²SCAN single point, 4 runs (15 atoms, 100 k-points, spin-polarised): 36 to 68 s each on 4 vCPUs (Intel Xeon), summing to 3.2 min.", "r²SCAN single point (30 atoms, 36 k-points, spin-polarised): 2.2 min on 16 vCPUs (Intel Xeon).", "Together these used 2.2 vCPU-hours."]}}